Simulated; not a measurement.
{"formula": "Ca5SeS4", "space_group": "C2/m", "property": "point defect", "of": {"defect": "La on Ca's site", "site": ["Ca", "2a", 0, 0, 0]}, "method": {"name": "HSE06 supercell at one k-point, with the atoms held where r²SCAN left them after a search in PBEsol, and corrected for its size", "program": "VASP 6.6.1, with our DFT code for the band gap and the permittivities, and pydefect 0.10.1 for the correction"}, "notes": ["Only the nearest neighbours are listed, so longer bonds may be left out.", "The remaining notes are on the crystal's structure and ground state.", "The gap in r²SCAN is typically 20 to 30% too narrow, by our tests."], "caution": "Some of these results are doubtful; see the notes after them.", "values": {"host_band_gap_eV": 3.23, "stable_charges": [1, 0], "transition_levels": [{"charges": "+1/0", "above_valence_band_eV": null, "below_conduction_band_eV": null}]}, "structure": {"cell": {"a": 13.471, "b": 4.06, "c": 9.952, "beta": 119.5}, "sites": [["Ca", "2a", 0, 0, 0], ["Ca", "4i", 0.2022, 0, 0.805], ["Ca", "4i", 0.3968, 0, 0.6038], ["Se", "2c", 0, 0, 0.5], ["S", "4i", 0.2004, 0, 0.298], ["S", "4i", 0.4006, 0, 0.0993]], "relaxed_in": "r²SCAN", "starting_structure": "a calculated one from the Alexandria database"}, "ground_state": {"method": "r²SCAN", "program": "our DFT code", "energy_above_hull_meV_per_atom": 6, "magnetic_order": "none"}, "notes_on_the_results": {"notes": ["Charges from +1 to −1 were calculated, in a supercell of 50 atoms whose images lie 10.0 Å apart. There, at one mean-value k-point, away from Γ, VASP relaxed eleven defect structures with PBEsol, and then, with r²SCAN, the best at each charge that the defect held. A relaxation stops, often at its first step in the second functional, once it is predicted to gain under 4 meV more in the first or 8 meV in the second, and that gain is counted. One that runs out of steps may have up to 50 meV left. The size correction (after Kumagai and Oba) uses a static permittivity of 10.9 to 11.0 by axis. Of three sites it is on the one that is lowest at a charge of +1, by 0.02 and 0.04 eV in PBEsol. Its other charges were started only there, and on another site its levels may differ.", "VASP then ran HSE06 on two of the defect's structures and on the perfect cell, with the atoms held. Those are the states that were stable in r²SCAN or might become so, with any other spin that lay lowest in PBEsol but that neither of the two could hold, and the hybrid hasn't tested any other charge. The valence-band top is the perfect cell's highest level, moved by r²SCAN's step from its k-point to the true top, and the gap of 3.2 eV is HSE06's by our DFT code.", "A carrier is widely spread in the hybrid. In so small a cell its exchange with itself and the size correction then make its level too deep, so that isn't settled.", "As the Fermi level rises through the gap, the defect's charge goes from +1 to 0. (+1/0) isn't settled, and came out 3.04 eV above the valence-band top and 0.19 eV below the conduction-band bottom. No negative state was found to be stable in the gap.", "Counting from the valence-band top, the study from r²SCAN's energies, in the same gap, has (+1/0) shallow, about 0.048 eV from the conduction-band bottom by a hydrogen-like model.", "At a charge of +1, it has 6 S at 2.87 Å, where Ca had 6 S at 2.86 Å. At a charge of 0, with one unpaired electron, it has 6 S at 2.88 Å, where Ca had 6 S at 2.86 Å.", "At a charge of 0 a carrier has a wide orbital, which in so small a cell gains up to 0.11 eV too much by exchange with itself, so it may be bound that much less.", "Where La has a partly filled d or f shell, its levels are less sure, since its structures and spins come from semilocal functionals, and a hybrid too can misplace such a shell. At a charge of −1 the extra electrons spread widely from each of the search's usual starting structures that settled in PBEsol, whose conduction band lies too low. So three distorted starting structures were relaxed again at a k-point where that band lies 0.67 eV higher. None gave a settled structure with those electrons localised in the gap. A DX centre isn't ruled out.", "HSE06 often makes so wide a gap too narrow, by a few tenths of an eV or, in the widest, by over 2 eV, so levels may lie further from one edge or both than is given, and one just inside the true gap may be missed."], "on_the_method": {"known_error": "Twenty donors' levels were 0.13 eV from measured ones on average, but the eight deeper than 0.1 eV were 0.3 off and the worst 1.2."}}, "run_times": {"this_property": ["Our DFT code, r²SCAN single point (10 atoms, 48 k-points): 5 s on 4 vCPUs (AMD EPYC).", "Our DFT code, HSE06 single point with band energies (10 atoms, 54 k-points, bands at 2 k-points): 95 s on 16 vCPUs (AMD EPYC).", "Our DFT code, r²SCAN single point with band energies (10 atoms, 108 k-points, bands at 4 k-points): 15 s on 4 vCPUs (AMD EPYC).", "Our DFT code, r²SCAN DFPT Γ-point phonons, permittivity and Born charges with their ground state (10 atoms, 48 k-points, further k-points of its own for the field's response): 38 s on 16 vCPUs (AMD EPYC).", "pydefect, finite-size charge corrections, 11 runs: 2 to 3 s each on 4 vCPUs, summing to 24 s.", "Its runs, timed or not, include those on the perfect crystal, and the semilocal search for the defect's structures."]}}